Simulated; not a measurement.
{"material": "amorphous SiO₂/largely crystalline HfO₂ with an oxide layer of 75% Ta and 25% Lu", "family": "dipole layers between amorphous silica and largely crystalline hafnia", "design": {"dopant": "Lu", "codopant": "Ta", "share": 75}, "added_cations_1e14_per_cm2": {"Lu": 1.81, "Ta": 5.44}, "method": "Learned potentials made this structure. NEP89 quenched the two films, and PET-MAD relaxed them, and then, with every mass set to 25 u, melted the middle of the stack at 5000 K, held it at 3200 K for 4.5 ps, cooled it to 1400 K in 9 ps and then to 100 K, and relaxed it. r²SCAN at 500 eV (PAW, Γ point, dipole correction) then relaxed it for up to 12 steps, towards 0.12 eV/Å. Atoms tagged 0 stayed where the potentials put them, and those tagged 2 moved as one body. The undoped stacks' and crystalline oxides' values were calculated beforehand in the DFT code, with the same PAW files. A threshold shift is the vacuum step of a blank, which is the same stack with a layer of HfO₂, less this stack's.", "check_against_measurements": "This method missed its check: for six elements, differences between mean shifts were 0.32 V off, where 0.25 was allowed and predicting no change gives 0.44. That supports a large change's direction, and not its size. The other quantities are unchecked. No measured shift was compared for Lu.", "limits": "There is no silicon channel, gate metal or fixed charge, and the layer was put at the interface by hand. The potentials have no explicit long-range electrostatics. PET-MAD's energies favour large dipoles more than r²SCAN's do, so it probably exaggerates differences between layers. The slab's free faces can set its gap. The melt's height is fixed by an assumed volume for each oxide, which the added thickness mostly repeats.", "note": "This is one small glass. Its step scatters from glass to glass by 0.6 to 1.2 V, depending on the layer, so only the mean of many is a prediction. A state's shares are as the DFT code divides it among the atoms, and another division would give other shares.", "zero_of_the_shifts": "The blank only adds HfO₂ to HfO₂, which should shift nothing, yet its vacuum step lies 0.26 ± 0.05 V from that of the stack with no layer, for an unknown cause. So the zero of these shifts is unsure by about that much, and those from the blank were mostly more negative than the measured ones.", "threshold_shift_of_all_cells_V": {"mean": 0.035, "standard_error": 0.078, "cells": 127, "mean_from_the_stack_with_no_layer": 0.296}, "r2SCAN": {"vacuum_step_hafnia_less_silica_eV": -0.921, "slab_gap_eV": 3.926, "highest_filled_state_shares": {"O": 0.95, "Si": 0.02, "Hf": 0.02, "Ta": 0.0, "Lu": 0.0}, "lowest_empty_state_shares": {"O": 0.41, "Si": 0.02, "Hf": 0.02, "Ta": 0.54, "Lu": 0.01}, "threshold_shift_V": -0.901, "largest_force_left_eV_per_angstrom": 0.464, "dopants": {"Lu": {"effective_coordination_number": 3.99, "oxygen_bond_angstrom": 2.123, "share_of_its_oxygens_on_Si": 0.67, "share_of_its_oxygens_on_Hf": 0.22}, "Ta": {"effective_coordination_number": 4.32, "oxygen_bond_angstrom": 1.888, "share_of_its_oxygens_on_Si": 0.39, "share_of_its_oxygens_on_Hf": 0.3}}, "Si_O_Si_bridges": 41, "oxygens_on_one_Si": 14, "O_O_bonds": 0}, "structure_from_the_learned_potentials": {"cell_angstrom": [10.5, 10.5, 30.0], "elements": "O O Si O O O O O O Si Si Si Si O O Si O Si O O O Si Si O O Si O O Si O O O O Si O Si Si O O Si O O O O O O O O Si O O O Si O O O O Si Si Si Si O Si Si O O O O O Si O O Hf O O Hf O Hf Hf O O O Hf Hf O O Hf O Hf O Hf O O O Hf O Hf O O O O O Hf O O O O O O O O O O O O O O O O Hf O O Hf Hf O O O Hf O O Hf Hf O O O Hf O O Hf Hf O Hf Hf Hf O Ta O O O O O O Lu O Ta O Ta O Ta O O O O O Ta Ta O O Lu O", "tags": "11001001010010001110111011101010100111100110100101100101011000010011101021212121212121112222221211111221222211121111211111121122221122221221212211111111111111111111111111", "positions_angstrom": [[9.646, 3.794, 11.048], [4.628, 8.608, 10.127], [0.344, 5.976, 6.426], [9.718, 9.804, 5.614], [10.275, 2.155, 13.178], [4.152, 6.838, 8.112], [7.251, 0.693, 5.498], [0.975, 2.237, 10.657], [0.529, 8.757, 7.733], [8.41, 10.164, 10.871], [0.458, 9.596, 9.105], [3.5, 6.407, 6.685], [6.551, 9.364, 13.28], [6.832, 5.11, 6.976], [0.654, 3.058, 8.157], [5.507, 4.121, 6.844], [7.077, 10.33, 9.96], [1.623, 7.883, 11.266], [8.097, 5.397, 9.456], [6.113, 8.684, 8.118], [9.016, 10.126, 16.08], [3.854, 3.33, 9.264], [8.287, 4.711, 10.911], [4.323, 5.068, 6.229], [1.692, 9.144, 15.314], [0.684, 8.727, 14.129], [6.704, 7.322, 17.017], [5.189, 3.599, 8.352], [1.386, 1.958, 9.082], [5.562, 2.706, 5.972], [6.462, 5.156, 14.452], [8.28, 10.356, 7.702], [0.494, 1.626, 15.989], [6.818, 10.139, 8.385], [4.544, 0.043, 5.582], [3.131, 9.66, 15.952], [3.585, 3.256, 12.22], [1.368, 8.55, 12.699], [9.582, 9.392, 10.03], [5.759, 1.071, 6.135], [3.595, 9.379, 7.733], [5.344, 8.342, 12.752], [8.129, 5.766, 12.129], [9.48, 6.137, 7.355], [3.667, 1.851, 13.01], [8.721, 3.647, 7.706], [3.735, 7.748, 5.723], [1.636, 9.049, 10.101], [0.486, 8.895, 6.099], [2.805, 4.534, 9.285], [0.659, 6.696, 10.838], [1.92, 6.02, 6.903], [4.563, 8.34, 8.537], [7.819, 9.446, 12.236], [1.916, 9.595, 5.654], [5.519, 6.322, 11.276], [0.292, 7.362, 5.529], [4.631, 7.669, 11.429], [4.714, 1.212, 14.06], [8.717, 0.44, 6.23], [3.476, 9.358, 6.104], [0.119, 4.393, 5.947], [10.071, 3.192, 6.941], [10.098, 2.246, 11.601], [9.642, 1.796, 6.229], [0.574, 0.648, 8.729], [3.104, 7.215, 11.564], [3.307, 3.169, 20.185], [6.533, 0.01, 17.265], [8.234, 5.179, 7.843], [2.965, 1.984, 8.791], [5.866, 0.78, 7.732], [6.645, 5.957, 22.975], [3.92, 5.392, 16.182], [4.896, 7.071, 22.684], [6.565, 7.011, 19.107], [6.644, 4.584, 24.447], [4.905, 4.364, 20.429], [1.398, 3.294, 24.075], [10.007, 8.463, 20.576], [3.147, 4.584, 24.446], [6.696, 0.478, 20.792], [8.396, 8.544, 24.071], [2.911, 1.398, 18.686], [1.399, 9.799, 22.488], [6.634, 5.68, 20.871], [8.387, 4.317, 20.306], [10.351, 5.696, 20.576], [3.145, 5.957, 22.972], [3.145, 9.834, 24.447], [10.146, 0.711, 22.971], [10.146, 4.587, 24.448], [3.146, 2.144, 24.502], [6.646, 7.393, 24.5], [1.374, 9.491, 20.41], [1.397, 4.548, 22.491], [9.994, 7.083, 19.108], [6.509, 3.196, 20.168], [1.168, 4.573, 15.672], [2.121, 5.341, 18.504], [4.831, 8.293, 18.876], [8.394, 4.549, 22.492], [8.396, 3.293, 24.075], [8.304, 5.84, 18.99], [10.146, 2.145, 24.499], [3.145, 7.393, 24.497], [4.896, 1.822, 22.684], [10.146, 7.396, 24.499], [2.192, 4.019, 12.247], [8.675, 4.668, 15.564], [10.232, 6.528, 17.145], [8.394, 9.798, 22.487], [6.527, 3.105, 17.225], [8.499, 0.523, 18.879], [3.048, 0.417, 20.729], [3.455, 2.778, 17.225], [8.395, 7.073, 22.683], [3.102, 5.706, 20.857], [6.688, 8.453, 20.525], [6.809, 1.676, 18.762], [3.171, 8.449, 20.745], [1.255, 2.898, 18.698], [10.15, 1.752, 19.303], [6.646, 0.708, 22.974], [10.086, 0.469, 20.919], [4.013, 8.326, 15.983], [10.145, 9.837, 24.44], [1.397, 8.544, 24.071], [4.896, 9.795, 22.49], [1.397, 1.825, 22.684], [8.342, 9.669, 20.377], [1.499, 4.218, 20.302], [4.897, 4.546, 22.489], [6.647, 2.143, 24.5], [6.646, 9.834, 24.446], [4.896, 8.541, 24.073], [3.832, 0.243, 14.956], [8.396, 1.824, 22.683], [3.146, 0.708, 22.975], [3.254, 7.073, 19.297], [1.396, 7.073, 22.682], [4.882, 9.77, 20.34], [10.145, 5.959, 22.975], [4.897, 3.292, 24.073], [1.127, 0.333, 18.95], [7.585, 9.18, 16.711], [6.986, 3.772, 11.349], [10.216, 3.195, 20.739], [8.155, 2.082, 15.036], [4.645, 4.273, 12.916], [5.914, 0.341, 13.367], [9.01, 1.155, 11.147], [1.259, 4.765, 10.612], [6.881, 8.74, 14.779], [9.818, 1.071, 14.832], [8.588, 2.986, 18.804], [10.186, 5.722, 15.556], [10.428, 7.268, 14.471], [2.632, 4.378, 16.932], [5.511, 2.456, 14.772], [3.027, 10.392, 17.368], [10.19, 9.958, 13.863], [1.408, 7.898, 18.97], [4.903, 0.939, 19.076], [6.26, 5.107, 12.507], [6.979, 3.421, 15.501], [8.375, 8.441, 18.493], [4.918, 5.716, 18.92], [5.339, 6.915, 15.527], [4.276, 2.96, 10.774]]}, "structure_after_r2SCAN": {"cell_angstrom": [10.5, 10.5, 30.0], "elements": "O O Si O O O O O O Si Si Si Si O O Si O Si O O O Si Si O O Si O O Si O O O O Si O Si Si O O Si O O O O O O O O Si O O O Si O O O O Si Si Si Si O Si Si O O O O O Si O O Hf O O Hf O Hf Hf O O O Hf Hf O O Hf O Hf O Hf O O O Hf O Hf O O O O O Hf O O O O O O O O O O O O O O O O Hf O O Hf Hf O O O Hf O O Hf Hf O O O Hf O O Hf Hf O Hf Hf Hf O Ta O O O O O O Lu O Ta O Ta O Ta O O O O O Ta Ta O O Lu O", "tags": "11001001010010001110111011101010100111100110100101100101011000010011101021212121212121112222221211111221222211121111211111121122221122221221212211111111111111111111111111", "positions_angstrom": [[9.667, 3.959, 10.783], [4.585, 8.81, 10.075], [0.344, 5.976, 6.426], [9.718, 9.804, 5.614], [10.122, 2.712, 13.019], [4.152, 6.838, 8.112], [7.251, 0.693, 5.498], [0.998, 2.323, 10.652], [0.529, 8.757, 7.733], [8.47, 10.306, 10.827], [0.458, 9.596, 9.105], [3.5, 6.407, 6.685], [6.658, 9.889, 13.216], [6.832, 5.11, 6.976], [0.654, 3.058, 8.157], [5.507, 4.121, 6.844], [7.104, 10.356, 9.952], [1.792, 8.104, 11.38], [8.032, 5.526, 9.405], [6.113, 8.684, 8.118], [9.274, 10.748, 15.829], [3.877, 3.332, 9.304], [8.302, 4.864, 10.857], [4.323, 5.068, 6.229], [2.101, 9.885, 15.182], [1.037, 9.472, 14.03], [6.975, 8.138, 16.94], [5.189, 3.599, 8.352], [1.387, 1.974, 9.088], [5.562, 2.706, 5.972], [6.472, 5.791, 14.403], [8.28, 10.356, 7.702], [0.852, 2.322, 15.785], [6.818, 10.139, 8.385], [4.544, 0.043, 5.582], [3.433, 10.283, 16.066], [3.716, 3.457, 12.234], [1.702, 9.102, 12.623], [9.61, 9.442, 10.051], [5.759, 1.071, 6.135], [3.595, 9.379, 7.733], [5.342, 8.994, 12.726], [8.292, 5.936, 12.068], [9.48, 6.137, 7.355], [3.842, 2.23, 13.28], [8.721, 3.647, 7.706], [3.735, 7.748, 5.723], [1.678, 9.048, 10.041], [0.486, 8.895, 6.099], [2.867, 4.574, 9.36], [0.832, 6.859, 11.204], [1.92, 6.02, 6.903], [4.563, 8.34, 8.537], [7.956, 9.688, 12.252], [1.916, 9.595, 5.654], [5.81, 6.892, 11.404], [0.292, 7.362, 5.529], [4.734, 8.096, 11.498], [5.112, 1.697, 14.13], [8.717, 0.44, 6.23], [3.476, 9.358, 6.104], [0.119, 4.393, 5.947], [10.071, 3.192, 6.941], [10.063, 2.462, 11.461], [9.642, 1.796, 6.229], [0.574, 0.648, 8.729], [3.283, 7.46, 11.713], [3.618, 4.22, 19.918], [6.864, 0.901, 17.111], [8.234, 5.179, 7.843], [2.968, 2.017, 8.804], [5.866, 0.78, 7.732], [6.975, 7.04, 22.769], [3.988, 6.14, 15.927], [5.227, 8.153, 22.478], [6.911, 8.041, 19.048], [6.974, 5.667, 24.241], [5.181, 5.45, 20.212], [1.728, 4.376, 23.869], [10.348, 9.533, 20.378], [3.477, 5.667, 24.24], [7.05, 1.568, 20.573], [8.727, 9.626, 23.864], [3.252, 2.391, 18.5], [1.729, 10.882, 22.282], [6.914, 6.725, 20.687], [8.668, 5.317, 20.132], [10.756, 6.798, 20.406], [3.475, 7.04, 22.766], [3.476, 10.917, 24.241], [10.476, 1.793, 22.765], [10.476, 5.67, 24.241], [3.477, 3.226, 24.295], [6.977, 8.476, 24.294], [1.716, 10.536, 20.201], [1.728, 5.631, 22.285], [10.342, 8.118, 18.943], [6.805, 4.251, 20.007], [1.244, 5.343, 15.531], [2.434, 6.387, 18.28], [5.301, 9.357, 18.746], [8.725, 5.631, 22.286], [8.727, 4.376, 23.868], [8.65, 6.867, 18.902], [10.477, 3.228, 24.293], [3.476, 8.476, 24.291], [5.227, 2.905, 22.478], [10.477, 8.479, 24.292], [2.286, 4.137, 12.255], [8.759, 5.575, 15.456], [10.46, 7.38, 17.016], [8.725, 10.881, 22.281], [6.648, 4.075, 17.168], [8.858, 1.549, 18.662], [3.38, 1.475, 20.558], [3.674, 3.622, 16.943], [8.726, 8.156, 22.477], [3.44, 6.789, 20.605], [7.058, 9.518, 20.455], [7.133, 2.667, 18.667], [3.502, 9.507, 20.4], [1.555, 4.018, 18.397], [10.467, 2.826, 19.088], [6.976, 1.79, 22.768], [10.394, 1.563, 20.716], [3.982, 8.807, 16.51], [10.476, 10.919, 24.234], [1.728, 9.626, 23.865], [5.226, 10.878, 22.284], [1.728, 2.908, 22.478], [8.694, 10.723, 20.196], [1.843, 5.337, 20.09], [5.227, 5.629, 22.283], [6.977, 3.226, 24.294], [6.977, 10.917, 24.24], [5.227, 9.624, 23.867], [4.537, 0.519, 15.089], [8.726, 2.907, 22.477], [3.476, 1.791, 22.769], [3.604, 8.181, 18.856], [1.726, 8.156, 22.476], [5.218, 10.798, 20.166], [10.476, 7.042, 22.769], [5.227, 4.375, 23.867], [1.446, 1.428, 18.785], [7.788, 9.975, 16.59], [6.998, 4.025, 11.38], [10.549, 4.288, 20.498], [8.544, 2.882, 15.313], [4.75, 4.629, 12.681], [6.249, 0.946, 13.205], [9.03, 1.324, 11.016], [1.316, 4.926, 10.677], [6.932, 9.354, 14.739], [10.061, 1.746, 14.779], [8.863, 4.02, 18.608], [10.328, 6.561, 15.437], [10.659, 8.109, 14.397], [2.71, 5.18, 16.785], [5.913, 2.994, 14.724], [3.32, 11.212, 17.345], [10.628, 10.741, 13.687], [1.697, 8.966, 18.719], [5.223, 1.943, 18.879], [6.373, 5.5, 12.507], [7.236, 4.17, 15.479], [8.636, 9.416, 18.351], [5.249, 6.764, 18.668], [5.492, 7.638, 15.591], [4.301, 2.916, 10.81]]}, "run_times": ["melt and quench of 2 cells with the learned potential PET-MAD, 64 runs (170 atoms): 3,289 to 6,056 s each on 4 vCPUs (AMD EPYC, Intel Xeon).", "r²SCAN relaxation, 127 runs (170 atoms): 133 to 1,243 s each on 16 vCPUs (AMD EPYC, Intel Xeon).", "HSE06 single point, 4 runs (170 atoms): 658 to 1,104 s each on 16 vCPUs (AMD EPYC, Intel Xeon)."]}